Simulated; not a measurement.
{"formula": "Sr2CaAs2", "space_group": "Ibam", "property": "Seebeck coefficient against doping and temperature", "of": {"carriers": "holes"}, "method": {"name": "Boltzmann equation at a constant relaxation time, on r²SCAN's bands with spin–orbit coupling and without rVV10", "program": "The DFT code and BoltzTraP2 26.3.1", "known_error": "In our only tests with gaps over 1 eV in r²SCAN, on three oxides and TiCoSb, whose gaps reach 2.2 eV, it fell short of all 14 measured coefficients, typically by a third."}, "notes": ["BoltzTraP2 interpolated the bands from 211 k-points that symmetry leaves distinct, and misses further points near the edges by about 1 meV.", "Each mass is that of one parabolic band with as many holes and the same conductivity or Seebeck coefficient.", "The values without an axis are for grains of all orientations side by side.", "While one sign of carrier conducts, the coefficient depends on how the relaxation time changes with energy, and not on its length. The second set of values has scattering in proportion to the density of states, which in doped crystals missed measurements by more, nearly always falling short, and sometimes had the wrong sign.", "Doping only moves the Fermi level in the static crystal's bands, which is crude at 10²¹ per cm³. Phonon drag and polarons are left out, and whether the crystal can be so doped or so heated isn't calculated.", "The remaining notes are on the crystal's structure and ground state.", "The gap in r²SCAN+rVV10 is typically 20 to 30% too narrow, by our tests."], "caution": "Some of these results are doubtful; see the notes after them.", "structure": {"cell": {"a": 7.843, "b": 12.168, "c": 6.66}, "sites": [["Sr", "8j", 0.1412, 0.3538, 0], ["Ca", "4a", 0, 0, 0.25], ["As", "8j", 0.2485, 0.1109, 0]], "relaxed_in": "r²SCAN+rVV10", "starting_structure": "a calculated one from the Alexandria database"}, "values": {"net_doping_per_cm3": [1e+18, 1e+19, 1e+20, 1e+21], "seebeck_coefficient_microvolt_per_K": {"300 K": [480, 286, 123, 59], "600 K": [601, 404, 223, 98], "900 K": [675, 478, 287, 125]}, "seebeck_coefficient_with_scattering_by_density_of_states_microvolt_per_K": {"300 K": [412, 220, 64, 10], "600 K": [513, 316, 134, 24], "900 K": [579, 382, 192, 45]}, "seebeck_coefficient_by_axis_microvolt_per_K": {"a": {"300 K": [497, 303, 141, 49], "600 K": [616, 419, 233, 90], "900 K": [681, 485, 292, 125]}, "b": {"300 K": [478, 284, 121, 54], "600 K": [595, 399, 217, 87], "900 K": [666, 468, 277, 112]}, "c": {"300 K": [480, 286, 124, 66], "600 K": [606, 410, 230, 111], "900 K": [687, 489, 299, 138]}}, "conductivity_over_relaxation_time_1e18_per_ohm_m_s": {"300 K": [0.044, 0.43, 3.8, 27], "600 K": [0.035, 0.35, 3.3, 25], "900 K": [0.029, 0.29, 2.8, 22]}, "conductivity_over_relaxation_time_by_axis_1e18_per_ohm_m_s": {"a": {"300 K": [0.0055, 0.055, 0.53, 4.4], "600 K": [0.0051, 0.051, 0.49, 3.9], "900 K": [0.0044, 0.043, 0.42, 3.4]}, "b": {"300 K": [0.074, 0.73, 6.2, 43], "600 K": [0.058, 0.57, 5.3, 38], "900 K": [0.045, 0.45, 4.3, 32]}, "c": {"300 K": [0.053, 0.52, 4.5, 35], "600 K": [0.043, 0.43, 4.0, 34], "900 K": [0.037, 0.36, 3.5, 30]}}, "undoped_seebeck_coefficient_microvolt_per_K": {"900 K": 38}, "undoped_seebeck_coefficient_with_scattering_by_density_of_states_microvolt_per_K": {"900 K": -397}, "undoped_seebeck_coefficient_by_axis_microvolt_per_K": {"a": {"900 K": -811}, "b": {"900 K": 304}, "c": {"900 K": 224}}, "undoped_conductivity_over_relaxation_time_1e18_per_ohm_m_s": {"900 K": 0.00059}, "undoped_conductivity_over_relaxation_time_by_axis_1e18_per_ohm_m_s": {"a": {"900 K": 0.00038}, "b": {"900 K": 0.00075}, "c": {"900 K": 0.00065}}, "undoped_carriers_of_each_sign_per_cm3": {"900 K": 1.1e+16}, "fermi_level_below_the_valence_band_top_eV": {"300 K": [-0.08, -0.02, 0.07, 0.25], "600 K": [-0.23, -0.11, 0.03, 0.23], "900 K": [-0.41, -0.23, -0.04, 0.2]}, "conductivity_mass_in_electron_masses": {"300 K": [0.64, 0.65, 0.75, 1.0], "600 K": [0.8, 0.81, 0.86, 1.1], "900 K": [0.98, 0.98, 1.0, 1.3]}, "seebeck_mass_in_electron_masses": {"300 K": [0.9, 0.91, 1.0, 2.0], "600 K": [1.1, 1.2, 1.3, 1.8], "900 K": [1.4, 1.4, 1.4, 1.6]}, "highest_power_factor_over_relaxation_time_1e10_W_per_m_K2_s": {"300 K": 9.5, "600 K": 25, "900 K": 36}, "doping_at_that_power_factor_per_cm3": {"300 K": 1e+21, "600 K": 8e+20, "900 K": 7e+20}, "seebeck_coefficient_at_that_power_factor_microvolt_per_K": {"300 K": 59, "600 K": 111, "900 K": 153}, "with_a_coefficient_of_at_least_100_microvolt_per_K": {"highest_power_factor_over_relaxation_time_1e10_W_per_m_K2_s": {"300 K": 5.8}, "doping_at_that_power_factor_per_cm3": {"300 K": 2e+20}, "seebeck_coefficient_at_that_power_factor_microvolt_per_K": {"300 K": 100}}, "gap_of_these_bands_eV": 1.49}, "ground_state": {"method": "r²SCAN+rVV10", "program": "dft", "energy_above_hull_meV_per_atom": 56, "magnetic_order": "none"}, "notes_on_the_results": {"notes": ["The bands have a gap of 1.49 eV, against a gap of 1.53 eV without spin–orbit coupling.", "Within 0.3 eV of their top, the valence bands have maxima at the zone-boundary point k = (0, 1, 0) (one valley) and at the zone-boundary point k = (0, 1, 0) (one valley, 0.20 eV lower). Here k is in the reciprocal axes of the conventional cell. Valleys with a barrier of under 15 meV between them count as one.", "The undoped values hang on the gap, and the coefficient above all on the assumption that electrons and holes have the same relaxation time. At 900 K the two sets disagree even in its sign, so the bands alone don't settle it. At 900 K they hold only for a perfect crystal, since a real one's defects can outnumber so few carriers. At 300 and 600 K the gap is too wide for the sums to give them.", "The highest power factor is sought among the dopings of 10¹⁷ to 10²¹ per cm³ that give the coefficient the carriers' own sign, and leave the Fermi level within 0.5 eV of the gap. At 300 K it is still rising at one of those limits. At 300 K its coefficient is under 100 μV/K in size, so the carriers' own conduction of heat would leave a poor thermoelectric.", "The remaining notes are on the crystal's structure and ground state.", "Learned potentials relaxed some other structures of this formula and put them higher, and DFT didn't calculate them, so one may still be lower."]}, "run_times": {"this_property": ["r²SCAN single point, 2 runs (10 atoms): 11 s (32 k-points) and 16 s (135 k-points) on 4 vCPUs (AMD EPYC).", "r²SCAN single point with band energies, 2 runs (10 atoms, 32 k-points): 15 s (bands at 14 k-points) and 26 s (bands at 58 k-points) on 4 vCPUs (AMD EPYC).", "r²SCAN+SOC single point with band energies, 3 runs (10 atoms, 32 k-points): from 13 s (bands at 30 k-points) to 46 s (bands at 117 k-points) on 16 vCPUs (AMD EPYC), summing to 1.7 min.", "BoltzTraP2, band interpolation and Boltzmann transport (10 atoms, 13 bands, 211 irreducible k-points): 7 s on 4 vCPUs (Intel Xeon).", "BoltzTraP2, band interpolation and search for valleys (10 atoms, 13 bands, 211 irreducible k-points): 2 s on 4 vCPUs (Intel Xeon).", "Together these used 33 vCPU-minutes."]}}